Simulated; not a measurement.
{"formula": "Ca2AlGeAs", "space_group": "P2_1/m", "property": "Bader charges", "method": {"name": "r²SCAN, with Bader's analysis of the density", "program": "our DFT code", "known_error": "In our tests on over 100 crystals, our DFT code's and VASP's mean charges of an element differed by 0.01 e in the median, and by about 0.3 e at most, in perchlorates, where our DFT code's match a calculation with all the electrons."}, "notes": ["Sites are numbered by element in the order of the structure's list, and are given only where an element's atoms differ by 0.05 e or more.", "A Bader charge is not an oxidation state: in a salt it's usually smaller, and in an alloy it also counts how the atoms share the space.", "Our own script averages the atoms' charges, and gives any maximum of the density on a bond between two like atoms of a non-metal or metalloid to those atoms."], "caution": "The crystal's structure or ground state is in some doubt; see the notes after the results.", "values": {"mean_charges_e": {"Ca": 1.41, "Al": 1.62, "Ge": -2.39, "As": -2.06}, "charges_of_unlike_sites_e": {"Ca1": 1.38, "Ca2": 1.44}, "mean_basin_volumes_Å3": {"Ca": 15.1, "Al": 9.4, "Ge": 41.1, "As": 42.2}}, "structure": {"cell": {"a": 6.608, "b": 4.267, "c": 8.733, "beta": 93.57}, "sites": [["Ca", "2e", 0.1469, 0.25, 0.352], ["Ca", "2e", 0.2471, 0.25, 0.9099], ["Al", "2e", 0.5165, 0.25, 0.6288], ["Ge", "2e", 0.7021, 0.25, 0.3779], ["As", "2e", 0.761, 0.25, 0.8629]], "relaxed_in": "r²SCAN", "starting_structure": "a calculated one from the Alexandria database"}, "ground_state": {"method": "r²SCAN", "program": "our DFT code", "energy_above_hull_meV_per_atom": 32, "magnetic_order": "none"}, "notes_on_the_results": {"notes": ["The remaining notes are on the crystal's structure and ground state.", "In r²SCAN, a gap as narrow as this crystal's is often half the real one, or less."]}, "run_times": {"this_property": ["Our DFT code, r²SCAN single point with Bader charges (10 atoms, 144 k-points): 23 s on 4 vCPUs (AMD EPYC)."]}}